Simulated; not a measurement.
{"formula": "CsEuMnO3", "space_group": "Cmcm", "property": "orbital make-up of the electronic states", "method": {"name": "r²SCAN+U (U = 1.7 eV on Mn), with Löwdin's projections of the states", "program": "our DFT code", "known_error": "In our tests on eleven compounds of Cr to Ni, VASP's U, which acts on other orbitals than our DFT code's, gave the d states 1 to 9 points more of the valence edge, in one made the lowest empty state another band's, and moved the d states' centre up by up to 0.4 eV and the anion's p down by up to 0.6 in the five where those were compared, while another choice of orbitals often changes a share by 10 to 60% of itself."}, "notes": ["Our DFT code projects the states on free atoms' orbitals, made orthogonal by Löwdin's method, and our own script averages over energy, so counts and shares are approximate.", "A shell's centre is the mean energy of the middle 80% of its filled states, over all its element's atoms, and its marks are the means around their 10% and 90% points. Its count includes its share of the bonds, so a formally empty shell has one too.", "What a shell has below the lowest energy that is counted, as in the 2s bands of N, O and F, is left out, so its count can be short.", "Energies are from the valence-band top, and states are counted down to −12 eV, or −17 for Cs 5p. A shell may have gaps between its marks, so its centre is a mean and needn't be a level. Weight in a distant band can pull a mark far out, and the centre too.", "The U lowers the filled states of the shell that it acts on and raises the empty ones, so these figures depend on its size.", "The shares of the highest filled and the lowest empty state are means over any states that are degenerate with them. Those within 0.3 eV can differ, since a flatter band nearby can outweigh that state.", "The rest of the states lies in shells that aren't named, such as most elements' outer s, or in no orbital, as between the atoms. Most metals' empty p shells aren't projected on, so their neighbours' counts and shares take in part of that weight.", "The empty d shell of Cs isn't projected on, so the other atoms' shares take in part of that weight.", "The d shell of Eu is wide enough to take in part of the neighbours' states, so its weight in the filled states can be too high.", "These states are calculated without spin–orbit coupling, which would split Cs 5p and Eu 4f.", "The remaining notes are on the crystal's structure and ground state.", "r²SCAN puts Eu's filled 4f levels too high, which narrows the gap of a compound of divalent Eu or closes it, and its volume can be 5% too small. It also binds trivalent Eu too weakly, by about 0.6 eV for each Eu atom beyond its usual error, in our test against measurement.", "Beside the open 4f shell of trivalent Ce, Eu or Yb, the gap in r²SCAN+U usually opens at the 4f levels, and was 4 to 8 times too narrow in our tests on five oxides.", "r²SCAN+U can choose the wrong magnetic order, or give one to a crystal that really has none."], "caution": "The crystal's structure or ground state is in some doubt; see the notes after the results.", "structure": {"cell": {"a": 3.674, "b": 13.323, "c": 9.597}, "sites": [["Cs", "4c", 0, 0.2778, 0.25], ["Eu", "4a", 0, 0, 0], ["Mn", "4c", 0, 0.552, 0.25], ["O", "4c", 0, 0.9749, 0.25], ["O", "8f", 0, 0.3973, 0.5597]], "relaxed_in": "r²SCAN+U (U = 1.7 eV on Mn)", "starting_structure": "a calculated one from the Open Quantum Materials Database"}, "values": {"filled_shells": {"Cs 5p": {"electrons_per_atom": 5.9, "centre_eV": -9.12, "lower_mark_eV": -9.8, "upper_mark_eV": -8.6}, "Eu 5d": {"electrons_per_atom": 1.2, "centre_eV": -3.63, "lower_mark_eV": -5.7, "upper_mark_eV": -2.0}, "Eu 4f": {"electrons_per_atom": 6.4, "centre_eV": -1.04, "lower_mark_eV": -2.0, "upper_mark_eV": -0.5}, "Mn 3d": {"electrons_per_atom": 5.2, "centre_eV": -3.34, "lower_mark_eV": -4.9, "upper_mark_eV": -0.9}, "O 2p": {"electrons_per_atom": 5.0, "centre_eV": -3.13, "lower_mark_eV": -4.7, "upper_mark_eV": -1.4}}, "shares_within_0.3_eV_of_the_valence_band_top_percent": {"O 2p": 36, "Mn 3d": 33, "Eu 4f": 24, "Eu 5d": 1, "the rest": 6}, "shares_within_0.3_eV_of_the_conduction_band_bottom_percent": {"Eu 4f": 68, "O 2p": 21, "Mn 3d": 7, "the rest": 3}, "shares_of_the_highest_filled_state_percent": {"O 2p": 49, "Mn 3d": 43, "Eu 5d": 1, "the rest": 6}, "shares_of_the_lowest_empty_state_percent": {"Eu 4f": 86, "O 2p": 12, "the rest": 2}}, "ground_state": {"method": "r²SCAN+U", "program": "our DFT code", "energy_above_hull_meV_per_atom": 58, "magnetic_order": "antiferromagnetic"}, "notes_on_the_results": {"notes": ["The highest energy at which Cs 5p holds most of the states is −8.31 eV, and the next band begins 3.05 eV above that.", "The remaining notes are on the crystal's structure and ground state.", "Its Eu has a moment of about 6 μB, which marks it as trivalent, or nearly so. The real trivalent ion has no moment in its ground state, since its orbital moment, which is left out here, cancels its spin. r²SCAN+U also puts its one empty majority-spin 4f level at or just above the Fermi level, which closes any real gap or makes it far too narrow.", "In its magnetic order, a distortion shifts atoms by up to 0.02 Å, which is averaged out in the structure that is given.", "The electrons with a U may settle in several states, and this is the lowest that a search found in this cell."]}, "run_times": {"this_property": ["Our DFT code, r²SCAN+U single point with density of states (24 atoms, 60 k-points, 432-point k-mesh for the density of states, spin-polarised): 5.1 min on 16 vCPUs (Intel Xeon)."]}}